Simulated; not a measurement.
{"formula": "Rb3Y2NpTe6", "space_group": "C2/m", "property": "electric field gradients and quadrupole couplings", "method": {"name": "r²SCAN+rVV10", "program": "dft", "known_error": "In our tests on 74 crystals, none a known magnet or with a U, 83 quadrupole couplings lay typically 10% from the measured ones, but small ones can be far off, and in four salts with nearly degenerate d orbitals Fe's Mössbauer splittings were mostly 1.6 to 3 times too large."}, "notes": ["The gradients are for atoms at rest. Vzz is the tensor's principal value of largest size. A coupling is the size of eQVzz/h, for the isotope's tabulated quadrupole moment Q (Stone, IAEA, INDC(NDS)-0833, 2021). A site's number counts its element's sites in the structure's order.", "Spin–orbit coupling is left out, which can move the gradients at and beside Np and Te. In our tests it moved some heavy elements' by next to nothing, and Bi's in Bi₂Se₃ by over half.", "The gradients are those of the magnetic state, whose order, uneven filling of the orbitals or slight distortion can give a site a gradient or an asymmetry that the structure's symmetry forbids. Where it makes a site's atoms differ, the largest is given. An NQR line leaves out the hyperfine field of that order, which would split it.", "The remaining notes are on the crystal's structure and ground state.", "A partly filled 5f shell has several states in r²SCAN, and a calculation can end in one that is up to 0.1 eV per atom above the lowest, with another gap and another ranking of the magnetic orders.", "The ground state's moments on neptunium are the spins alone, without the orbital moments that spin–orbit coupling brings. The real moments on neptunium, and their order, may be quite different, or they may vanish.", "With moments on an open 5f shell, the gap in r²SCAN+rVV10 was typically one to two thirds of HSE06's in our tests, both without spin–orbit coupling, which may narrow them.", "With spin–orbit coupling a gap in r²SCAN+rVV10 is usually too narrow, so it needn't be nearer the real one than the gap without.", "r²SCAN+rVV10 can choose the wrong magnetic order, or give one to a crystal that really has none."], "caution": "Some of these results are doubtful; see the notes after them.", "structure": {"cell": {"a": 7.859, "b": 13.571, "c": 8.826, "beta": 107.15}, "sites": [["Rb", "2a", 0, 0, 0], ["Rb", "4g", 0, 0.3352, 0], ["Y", "4h", 0, 0.1667, 0.5], ["Np", "2d", 0, 0.5, 0.5], ["Te", "4i", 0.2277, 0, 0.7028], ["Te", "8j", 0.2383, 0.3305, 0.7039]], "relaxed_in": "r²SCAN+rVV10", "starting_structure": "a calculated one from the Alexandria database"}, "values": {"sites": {"Rb1": {"Vzz_1e21_V_per_m2": -3.36, "asymmetry": 0.04, "Vzz_axis": "at 40° to its shortest bond (to Te)", "isotope": "87Rb", "quadrupole_coupling_size_MHz": 10.8, "highest_NQR_line_MHz": 5.42}, "Rb2": {"Vzz_1e21_V_per_m2": -3.28, "asymmetry": 0.02, "Vzz_axis": "at 45° to its shortest bond (to Te)", "isotope": "87Rb", "quadrupole_coupling_size_MHz": 10.6, "highest_NQR_line_MHz": 5.29}, "Y": {"Vzz_1e21_V_per_m2": 0.22, "asymmetry": 0.4}, "Np": {"Vzz_1e21_V_per_m2": null}, "Te1": {"Vzz_1e21_V_per_m2": -2.49, "asymmetry": 0.4}, "Te2": {"Vzz_1e21_V_per_m2": -2.96, "asymmetry": 0.46}}}, "ground_state": {"method": "r²SCAN+rVV10", "program": "dft", "energy_above_hull_meV_per_atom": 2, "magnetic_order": "ferromagnetic", "kind_of_order_is_decided_in_this_method": false}, "notes_on_the_results": {"notes": ["In 10²¹ V/m², Vzz comes out as +4.63 (asymmetry 0.96) at Np. That isn't given as a value, since the f shell may be partly filled, and this calculation can't be relied on for which of its orbitals are filled.", "Where the asymmetry is near 1, Vzz's sign and axis say little.", "The remaining notes are on the crystal's structure and ground state.", "The magnetic order is undecided, since the lowest states are too close to rank with confidence.", "The gap depends on the order: in r²SCAN+rVV10 and on the same k-points, another state, with opposed spins and no net moment, has a gap that is 0.10 eV wider.", "The magnetic order is in doubt, since the runs that ranked the orders may have filled the orbitals differently."]}, "run_times": {"this_property": ["r²SCAN+rVV10 single point with electric field gradients (12 atoms, 100 k-points, spin-polarised): 2.1 min on 16 vCPUs (Intel Xeon)."]}}